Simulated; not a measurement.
{"formula": "Ru2CrAl", "space_group": "P4/mmm", "property": "Bader charges", "method": {"name": "r²SCAN, with Bader's analysis of the density", "program": "our DFT code", "known_error": "In our tests on over 100 crystals, our DFT code's and VASP's mean charges of an element differed by 0.01 e in the median, and by about 0.3 e at most, in perchlorates, where our DFT code's match a calculation with all the electrons."}, "notes": ["A Bader charge is not an oxidation state: in a salt it's usually smaller, and in an alloy it also counts how the atoms share the space.", "Our own script averages the atoms' charges, and gives any maximum of the density on a bond between two like atoms of a non-metal or metalloid to those atoms.", "Electrons between the atoms, as in an electride, count as an atom's unless the density has a maximum there.", "The remaining notes are on the crystal's structure and ground state.", "r²SCAN can give a metal moments that are too large, or that the real one lacks, and can choose the wrong order."], "caution": "The crystal's structure or ground state is in some doubt; see the notes after the results.", "structure": {"cell": {"a": 2.951, "c": 6.018}, "sites": [["Ru", "2g", 0, 0, 0.2467], ["Cr", "1c", 0.5, 0.5, 0], ["Al", "1d", 0.5, 0.5, 0.5]], "relaxed_in": "r²SCAN", "starting_structure": "a calculated one from the Open Quantum Materials Database"}, "values": {"mean_charges_e": {"Ru": -1.46, "Cr": 0.89, "Al": 2.04}, "mean_basin_volumes_Å3": {"Ru": 19.0, "Cr": 9.4, "Al": 5.0}}, "ground_state": {"method": "r²SCAN", "program": "our DFT code", "energy_above_hull_meV_per_atom": 0, "magnetic_order": "antiferromagnetic", "kind_of_order_is_decided_in_this_method": false}, "notes_on_the_results": {"notes": ["The remaining notes are on the crystal's structure and ground state.", "The magnetic order is undecided, since the lowest states are too close to rank with confidence."]}, "run_times": {"this_property": ["Our DFT code, r²SCAN single point with Bader charges (8 atoms, 2,048 k-points, spin-polarised): 23 s on 16 vCPUs (AMD EPYC)."]}}